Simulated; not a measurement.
{"formula": "LuPS4", "space_group": "P2_1/c", "property": "surface energy and band edges", "of": {"face": "(1 0 0)", "termination": "S, with S at 0.82 Å and S at 0.95 Å beneath it as cut"}, "method": {"name": "r²SCAN+rVV10 on a slab, with HSE06 for the band edges that are marked so", "program": "dft", "known_error": "In our tests on ten faces, ionisation energies were on average 0.4 eV off in HSE06 and 0.8 in r²SCAN, and up to 1.1 and 1.7 too low (MgO), and seven faces' affinities 0.3 and 0.4 eV off on average, and up to 0.9 and 1.2; the surface energy is untested."}, "notes": ["Layers, chains or molecules can stay where the learned potential left them, with forces under the limit, so the outer atoms' moves are unsure.", "The cut breaks no bond between nearest neighbours.", "The slab is bare and stoichiometric. A learned potential (PET-OMat) chose its cut and starting positions, from which r²SCAN+rVV10 relaxed it, with its middle held. A reconstruction may have been missed.", "The remaining notes are on the crystal's structure and ground state.", "The gap in r²SCAN+rVV10 is typically 20 to 30% too narrow, by our tests."], "values": {"surface_energy_J_per_m2": 0.13, "cleavage_energy_meV_per_A2": 16.0, "ionisation_energy_eV": 6.67, "electron_affinity_eV": 4.26, "ionisation_energy_hse06_eV": 7.09, "electron_affinity_hse06_eV": 3.96, "gap_at_face_eV": 2.41, "tensile_surface_stress_averaged_over_directions_N_per_m": 0.0, "outer_atoms_move_out_from_slab_middle_A": {"S": 0.0}}, "structure": {"cell": {"a": 8.128, "b": 6.43, "c": 12.464, "beta": 122.48}, "sites": [["Lu", "4e", 0.0608, 0.1761, 0.1662], ["P", "4e", 0.2009, 0.2272, 0.4661], ["S", "4e", 0.0871, 0.7332, 0.5894], ["S", "4e", 0.2346, 0.5439, 0.8917], ["S", "4e", 0.2547, 0.0522, 0.8696], ["S", "4e", 0.3738, 0.2458, 0.6556]], "relaxed_in": "r²SCAN+rVV10", "starting_structure": "a measured one from the Crystallography Open Database", "slab": {"atoms": 72, "thickness_A": 20.6, "surface_cell": {"a": 6.43, "b": 12.46, "gamma": 90.0}}}, "ground_state": {"method": "r²SCAN+rVV10", "program": "dft", "energy_above_hull_meV_per_atom": 0, "magnetic_order": "none"}, "run_times": {"this_property": ["The learned potential PET-OMat, first guess at the structure, which DFT may not use (24 atoms): 12 s on 4 vCPUs (AMD EPYC).", "The learned potential PET-OMat, screening and relaxations of candidate slabs, 4 runs: from 1.7 min (at most 128 atoms, 1 face) to 4.9 min (at most 128 atoms, 13 faces) on 16 vCPUs, summing to 12 min.", "r²SCAN+rVV10 relaxation in a fixed cell, 8 runs (cell with vacuum): from 35 s (48 atoms, 4 k-points, 5 steps) to 2.4 min (120 atoms, 4 k-points, 6 steps) on 16 vCPUs, summing to 10 min.", "r²SCAN+rVV10 single point, 10 runs (cell with vacuum): from 16 s (72 atoms, 6 k-points) to 88 s (120 atoms, 4 k-points) on 16 vCPUs, summing to 6.1 min.", "r²SCAN+rVV10 single point, 3 runs: from 15 s to 18 s (both of those: 24 atoms, 24 k-points) on 4 vCPUs (AMD EPYC), summing to 51 s.", "r²SCAN+rVV10 single point (24 atoms, 32 k-points): 11 s on 16 vCPUs (AMD EPYC).", "r²SCAN+rVV10 single point with band energies, 4 runs (cell with vacuum): from 47 s (72 atoms, 8 k-points, bands at 14 k-points) to 4.7 min (120 atoms, 4 k-points, bands at 14 k-points) on 16 vCPUs, summing to 11 min.", "r²SCAN+rVV10 single point with band energies, 2 runs (24 atoms, 18 k-points, bands at 1 k-point): 11 s each on 4 vCPUs (AMD EPYC).", "HSE06 single point with band energies (24 atoms, 18 k-points, bands at 1 k-point): 34 s on 16 vCPUs (AMD EPYC).", "HSE06 single point, 3 runs (cell with vacuum): from 55 s (48 atoms, 2 k-points) to 79 s (48 atoms, 4 k-points) on 16 vCPUs, summing to 3.4 min.", "Together these used 12 vCPU-hours.", "These runs were for 4 cuts of its faces together."]}}